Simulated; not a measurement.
{"formula": "Sc6IrO12", "space_group": "R-3", "property": "lattice thermal conductivity", "of": {"temperature_K": 300}, "method": {"name": "the phonons' Boltzmann equation with three-phonon, four-phonon and isotope scattering but none by spins, and wave-like tunnelling between branches, on forces from r²SCAN", "program": "The DFT code, phono3py 4.13 and FourPhonon 1.3, with our own scripts for the force constants", "known_error": "In our test of r²SCAN near 300 K on 44 crystals that are bonded in three dimensions, it lay typically 13% above single crystals' measured values and 50% above polycrystals', and one in ten was off by a factor of 2. None of those was a metal or a magnet, or held hydrogen."}, "notes": ["The crystal is taken as perfectly ordered, and any mixing of its elements on one kind of site, as in a solid solution, would usually lower the conductivity, and greatly if their masses differ widely.", "The conductivity is a mean over directions, for the perfect lattice as it is at 0 K, whether or not that survives to this temperature.", "The force constants were fitted to the forces in 38 randomly displaced supercells, with Born charges found by perturbation theory with PBEsol+U, on the crystal as relaxed in that, with a U of 2.5 eV on Ir.", "The strongest bonds set the cubic forces' share, which says little of a loosely held atom.", "The carriers' medians are weighted by the heat that each mode carries, and that of the free path needn't be the product of the other two. These medians follow whichever modes still carry the heat, so more scattering can raise them.", "Branches are counted from the lowest at each wavevector.", "The phonons' mesh has 375 wavevectors, and a listed mode's share of the heat is that of all its equivalent wavevectors together. The modes nearest Γ also stand for the longer waves that the mesh misses, so their shares, and those of the lowest frequencies, depend on the mesh.", "Tunnelling between branches is in the conductivity, and is left out of the shares of the heat and of the medians.", "The grains' walls are taken to scatter every phonon. The values by axis within one grain have the bulk crystal's tunnelling.", "An element's sites are numbered in the order in which the structure lists them.", "The heat capacity and the diffusivity too are the vibrations' alone.", "Wavevectors q are in the reciprocal axes of the conventional cell. After ≡ comes the shortest equivalent one.", "The values leave out spin–orbit coupling.", "The remaining notes are on the crystal's structure and ground state.", "With spin–orbit coupling a gap in r²SCAN is usually too narrow, so it needn't be nearer the real one than the gap without.", "The magnetic orders were compared without spin–orbit coupling, which is strong on Ir, and can change which is lowest.", "r²SCAN can choose the wrong magnetic order, or give one to a crystal that really has none."], "caution": "The crystal's structure or ground state is in some doubt; see the notes after the results.", "values": {"conductivity_W_per_m_K": 6.5, "conductivity_by_axis_W_per_m_K": {"a": 6.1, "b": 6.1, "c": 7.5}, "isotopically_pure_conductivity_W_per_m_K": 6.5, "conductivity_in_100_nm_grains_W_per_m_K": 4.4, "conductivity_by_axis_within_one_100_nm_grain_W_per_m_K": {"a": 4.1, "b": 4.1, "c": 4.9}, "frequency_below_which_heat_is_carried_in_100_nm_grains_cm-1": {"50%": 86, "90%": 283}, "percent_of_heat_by_the_lowest_three_branches_in_100_nm_grains": 68, "lattice_thermal_diffusivity_mm2_per_s": 2.4, "isochoric_heat_capacity_MJ_per_m3_K": 2.77, "heat_carriers": {"median_free_path_nm": 47, "median_speed_km_per_s": 3.9, "median_lifetime_ps": 11, "percent_of_heat_capacity_that_carries_half_the_heat": 0.42}, "frequency_below_which_heat_is_carried_cm-1": {"50%": 69, "90%": 225}, "percent_of_heat_by_frequency_cm-1": {"0 to 50": 30, "50 to 100": 45, "100 to 150": 9, "150 to 200": 4, "200 to 250": 3, "250 to 300": 3, "300 to 350": 1, "over 350": 4}, "percent_of_heat_by_branch": {"1": 21, "2": 35, "3": 23, "4": 2, "5": 1, "6": 1, "7 to 57": 16}, "modes_that_carry_the_most_heat": [{"branch": 2, "at": "q = (1/5, 0, 0)", "equivalent_wavevectors": 6, "frequency_cm-1": 36, "speed_km_per_s": 4.5, "lifetime_ps": 50, "percent_of_heat": 9.6}, {"branch": 3, "at": "q = (1/5, 0, 0)", "equivalent_wavevectors": 6, "frequency_cm-1": 59, "speed_km_per_s": 6.8, "lifetime_ps": 17, "percent_of_heat": 7.4}, {"branch": 2, "at": "q = (1/5, 0, 1/5)", "equivalent_wavevectors": 6, "frequency_cm-1": 49, "speed_km_per_s": 4.3, "lifetime_ps": 34, "percent_of_heat": 5.1}, {"branch": 3, "at": "q = (0, 1/5, 1/5)", "equivalent_wavevectors": 6, "frequency_cm-1": 86, "speed_km_per_s": 6.9, "lifetime_ps": 13, "percent_of_heat": 4.9}, {"branch": 1, "at": "q = (1/5, 0, 0)", "equivalent_wavevectors": 6, "frequency_cm-1": 28, "speed_km_per_s": 3.6, "lifetime_ps": 32, "percent_of_heat": 4.1}, {"branch": 3, "at": "q = (1/5, 0, 1/5)", "equivalent_wavevectors": 6, "frequency_cm-1": 80, "speed_km_per_s": 6.5, "lifetime_ps": 9.7, "percent_of_heat": 3.3}, {"branch": 1, "at": "q = (0, 0, 1/5)", "equivalent_wavevectors": 2, "frequency_cm-1": 33, "speed_km_per_s": 4.2, "lifetime_ps": 47, "percent_of_heat": 2.9}, {"branch": 2, "at": "q = (0, 0, 1/5)", "equivalent_wavevectors": 2, "frequency_cm-1": 33, "speed_km_per_s": 4.2, "lifetime_ps": 47, "percent_of_heat": 2.9}], "heat_capacity_weighted_anharmonic_linewidth_percent_of_frequency": 2.2, "cubic_forces_at_classical_thermal_displacements_percent_of_harmonic": 15, "four_phonon_percent_of_heat_carrying_phonons_scattering": 15, "tunnelling_percent_of_conductivity": 12}, "structure": {"cell": {"a": 9.237, "c": 8.721}, "sites": [["Sc", "18f", 0.0343, 0.2498, 0.64], ["Ir", "3a", 0, 0, 0], ["O", "18f", 0.0271, 0.188, 0.8816], ["O", "18f", 0.0252, 0.2177, 0.3953]], "relaxed_in": "r²SCAN", "starting_structure": "a calculated one from the Alexandria database"}, "ground_state": {"method": "r²SCAN", "program": "dft", "energy_above_hull_meV_per_atom": 4, "magnetic_order": "antiferromagnetic"}, "notes_on_the_results": {"notes": ["The forces are those of the antiferromagnetic state that was calculated, at 0 K. Its spins then have less symmetry than the crystal, so the fit averages the force constants over their domains, and misses the harmonic forces by 0.2%. Heat that the spins carry is left out, and so is their scattering of phonons. That scattering would lower the lattice's part, above all where the spins are disordered. In our test at 300 K, MnF₂, MnO and MnTe, and NiO and Fe₂O₃ with a U, came out at 0.7 to 1.4 times their measured conductivities, but Cr₂O₃ at 3.4 times.", "The conductivity would be 19% higher without four-phonon scattering, and 1% higher in the relaxation-time approximation.", "Our own correction for the longest sound waves, which phono3py's mesh samples poorly, gives 17% of the conductivity.", "Tunnelling isn't calculated again for the mean values without four-phonon scattering, with one isotope of each element and in grains, but is held at 0.76 W/(m K).", "By the fitted force constants, the lowest optical mode at Γ is 145 cm⁻¹, moving the atoms mostly perpendicular to c, with 44% of its kinetic energy on Sc, 28% on O (21% on O1) and 28% on Ir; and the lowest mode of the waves that double the cell, at q = (0, 1/2, 1) ≡ (1/2, 1/2, 0), is 69 cm⁻¹, with 58% of its kinetic energy on Sc and 42% on O (26% on O1 and 16% on O2).", "A separate calculation of its harmonic spectrum, by frozen waves, found no imaginary mode at its own wavevectors.", "The remaining notes are on the crystal's structure and ground state.", "The ground state's band edges weren't searched for again with spin–orbit coupling, so its gap with that may be too wide.", "Without a U, the gap in r²SCAN of a compound with moments on an open d shell can be several times too narrow."]}, "run_times": {"this_property": ["Drawing of randomly displaced supercells: 2 s on 4 vCPUs (AMD EPYC).", "r²SCAN single point, 42 runs (spin-polarised): from 39 s (152 atoms, 4 k-points) to 3.8 min (190 atoms, 6 k-points) on 16 vCPUs, summing to 72 min.", "PBEsol+U single point, 3 runs (38 atoms, spin-polarised): from 12 s (24 k-points) to 36 s (108 k-points) on 16 vCPUs (AMD EPYC), summing to 82 s.", "PBEsol+U relaxation (38 atoms, 60 k-points, spin-polarised, 6 steps): 36 s on 16 vCPUs (AMD EPYC).", "PBEsol+U single point with band energies, 2 runs (38 atoms, 108 k-points, spin-polarised): 44 s (bands at 29 k-points) and 86 s (bands at 175 k-points) on 16 vCPUs (AMD EPYC).", "PBEsol+U DFPT permittivity and Born charges with their ground state (38 atoms, 108 k-points, 144-point k-mesh for the field's response in a reduced basis, spin-polarised): 18 min on 32 vCPUs (Intel Xeon).", "phono3py and FourPhonon, phonon Boltzmann transport with three-phonon scattering and randomly sampled four-phonon processes, after a fit of force constants to given forces (19 atoms, 375 three-phonon q-points): 2.9 min on 16 vCPUs (AMD EPYC).", "Together these used 30 vCPU-hours."]}}